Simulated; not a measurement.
{"series": "O going under hexagonal MoSi₂(10-11)", "what_changes": "the coverage", "about": "These values are gathered from the members' own records, and the series may have further members that aren't given here. A pair of members is compared in the methods that have both. The methods disagree on it if two put it in opposite orders, each by more than any stated margin, and it's otherwise too close to tell if one is within that margin. Signs are counted likewise. A percentage is null where the mean size is within the margin. Agreement between methods doesn't show that they're right.", "quantities": [{"quantity": "the shallow state's energy over that on the face, in eV", "methods_and_checks": ["Plane-wave PAW DFT in VASP 6.6.1, with its usual datasets at 450 eV. rev-vdW-DF2 made the structures, from the proposals of the learned potential PET-MAD. RPBE, BEEF-vdW and r²SCAN+rVV10 are single points on those, with all lengths scaled to each one's own lattice. The face is an ideal one, in a small cell with no other defect, and energies are electronic unless they say otherwise. The shallow zone is the first 2 to 3 Å under the face, and the deep one the next as many. The values are for one atom going under, while any others stay on the face. Our check against measurements, mostly quoted ones, had only lone atoms in pure metals, with no halogen and only two on a lattice site. It added the interstitials' zero-point energies. For the deepest H's energy against the enthalpy of solution in the bulk, in 14 cases (H), rev-vdW-DF2 was off by a mean 0.11 eV (24% of their mean size), and by 21% in the changes between them, which met our mark. The first figure is 42% in RPBE, 52% in BEEF-vdW and 23% in r²SCAN+rVV10. For the face's state against the deepest, beside the enthalpy of segregation, in 15 cases (C, S, Si and H), rev-vdW-DF2 was off by a mean 0.29 eV (23% of their mean size), and by 56% in the changes between them, which missed our mark. The first figure is 25% in RPBE, 25% in BEEF-vdW and 30% in r²SCAN+rVV10. Those on a lattice site were off by 0.70 eV (50%) and 0.75 eV (79%), against measurements that we had marked beforehand as weak. For the barriers against measured ones, most of which are of diffusion in the bulk and were set beside the inner hop's, in 15 cases (C, H, N and O), rev-vdW-DF2 was off by a mean 0.24 eV (18% of their mean size), and by 34% in the changes between them, which missed our mark. The first figure is 17% in RPBE, 19% in BEEF-vdW and 19% in r²SCAN+rVV10."], "members": [{"member": "1.4 on each nm²", "note": "The shallow state has one of the film's atoms 1.3 Å off its site, so its energy includes that rearrangement.", "rev-vdW-DF2": 2.35, "RPBE": 2.64, "BEEF-vdW": 2.57, "r²SCAN+rVV10": 2.54}, {"member": "5.6 on each nm²", "note": "The top before the shallow state is mainly a motion of other atoms than the one that goes in, so its prefactors are rough. The top before the deep state is mainly a motion of other atoms than the one that goes in, so its prefactors are rough.", "rev-vdW-DF2": 1.87, "RPBE": 2.15, "BEEF-vdW": 2.04, "r²SCAN+rVV10": 1.99}], "agreement": {"margin": 0.05, "all methods": {"on_each_member's_sign": {"agree": 2, "disagree": 0}, "on_each_pair's_order": {"agree": 1, "disagree": 0}}, "RPBE against rev-vdW-DF2": {"on_each_member's_sign": {"agree": 2, "disagree": 0}, "on_each_pair's_order": {"agree": 1, "disagree": 0}, "mean_difference": 0.285, "mean_absolute_difference_as_percent_of_the_mean_size": 13.5, "mean_absolute_difference_in_changes_between_members_as_percent_of_their_mean_size": 2.1}, "BEEF-vdW against rev-vdW-DF2": {"on_each_member's_sign": {"agree": 2, "disagree": 0}, "on_each_pair's_order": {"agree": 1, "disagree": 0}, "mean_difference": 0.195, "mean_absolute_difference_as_percent_of_the_mean_size": 9.2, "mean_absolute_difference_in_changes_between_members_as_percent_of_their_mean_size": 10.4}, "r²SCAN+rVV10 against rev-vdW-DF2": {"on_each_member's_sign": {"agree": 2, "disagree": 0}, "on_each_pair's_order": {"agree": 1, "disagree": 0}, "mean_difference": 0.155, "mean_absolute_difference_as_percent_of_the_mean_size": 7.3, "mean_absolute_difference_in_changes_between_members_as_percent_of_their_mean_size": 14.6}}}, {"quantity": "the deep state's energy over that on the face, in eV", "methods_and_checks": ["Plane-wave PAW DFT in VASP 6.6.1, with its usual datasets at 450 eV. rev-vdW-DF2 made the structures, from the proposals of the learned potential PET-MAD. RPBE, BEEF-vdW and r²SCAN+rVV10 are single points on those, with all lengths scaled to each one's own lattice. The face is an ideal one, in a small cell with no other defect, and energies are electronic unless they say otherwise. The shallow zone is the first 2 to 3 Å under the face, and the deep one the next as many. The values are for one atom going under, while any others stay on the face. Our check against measurements, mostly quoted ones, had only lone atoms in pure metals, with no halogen and only two on a lattice site. It added the interstitials' zero-point energies. For the deepest H's energy against the enthalpy of solution in the bulk, in 14 cases (H), rev-vdW-DF2 was off by a mean 0.11 eV (24% of their mean size), and by 21% in the changes between them, which met our mark. The first figure is 42% in RPBE, 52% in BEEF-vdW and 23% in r²SCAN+rVV10. For the face's state against the deepest, beside the enthalpy of segregation, in 15 cases (C, S, Si and H), rev-vdW-DF2 was off by a mean 0.29 eV (23% of their mean size), and by 56% in the changes between them, which missed our mark. The first figure is 25% in RPBE, 25% in BEEF-vdW and 30% in r²SCAN+rVV10. Those on a lattice site were off by 0.70 eV (50%) and 0.75 eV (79%), against measurements that we had marked beforehand as weak. For the barriers against measured ones, most of which are of diffusion in the bulk and were set beside the inner hop's, in 15 cases (C, H, N and O), rev-vdW-DF2 was off by a mean 0.24 eV (18% of their mean size), and by 34% in the changes between them, which missed our mark. The first figure is 17% in RPBE, 19% in BEEF-vdW and 19% in r²SCAN+rVV10."], "members": [{"member": "1.4 on each nm²", "note": "The shallow state has one of the film's atoms 1.3 Å off its site, so its energy includes that rearrangement.", "rev-vdW-DF2": 3.22, "RPBE": 3.54, "BEEF-vdW": 3.54, "r²SCAN+rVV10": 3.52}, {"member": "5.6 on each nm²", "note": "The top before the shallow state is mainly a motion of other atoms than the one that goes in, so its prefactors are rough. The top before the deep state is mainly a motion of other atoms than the one that goes in, so its prefactors are rough.", "rev-vdW-DF2": 3.19, "RPBE": 3.42, "BEEF-vdW": 3.46, "r²SCAN+rVV10": 3.58}], "agreement": {"margin": 0.05, "all methods": {"on_each_member's_sign": {"agree": 2, "disagree": 0}, "on_each_pair's_order": {"agree": 0, "disagree": 1}}, "RPBE against rev-vdW-DF2": {"on_each_member's_sign": {"agree": 2, "disagree": 0}, "on_each_pair's_order": {"agree": 0, "disagree": 0, "too_close_to_tell": 1}, "mean_difference": 0.275, "mean_absolute_difference_as_percent_of_the_mean_size": 8.6, "mean_absolute_difference_in_changes_between_members_as_percent_of_their_mean_size": null}, "BEEF-vdW against rev-vdW-DF2": {"on_each_member's_sign": {"agree": 2, "disagree": 0}, "on_each_pair's_order": {"agree": 0, "disagree": 0, "too_close_to_tell": 1}, "mean_difference": 0.295, "mean_absolute_difference_as_percent_of_the_mean_size": 9.2, "mean_absolute_difference_in_changes_between_members_as_percent_of_their_mean_size": null}, "r²SCAN+rVV10 against rev-vdW-DF2": {"on_each_member's_sign": {"agree": 2, "disagree": 0}, "on_each_pair's_order": {"agree": 0, "disagree": 0, "too_close_to_tell": 1}, "mean_difference": 0.345, "mean_absolute_difference_as_percent_of_the_mean_size": 10.8, "mean_absolute_difference_in_changes_between_members_as_percent_of_their_mean_size": null}}}, {"quantity": "the barrier from the face to the shallow state, in eV", "methods_and_checks": ["Plane-wave PAW DFT in VASP 6.6.1, with its usual datasets at 450 eV. rev-vdW-DF2 made the structures, from the proposals of the learned potential PET-MAD. RPBE, BEEF-vdW and r²SCAN+rVV10 are single points on those, with all lengths scaled to each one's own lattice. The face is an ideal one, in a small cell with no other defect, and energies are electronic unless they say otherwise. The shallow zone is the first 2 to 3 Å under the face, and the deep one the next as many. The values are for one atom going under, while any others stay on the face. Our check against measurements, mostly quoted ones, had only lone atoms in pure metals, with no halogen and only two on a lattice site. It added the interstitials' zero-point energies. For the deepest H's energy against the enthalpy of solution in the bulk, in 14 cases (H), rev-vdW-DF2 was off by a mean 0.11 eV (24% of their mean size), and by 21% in the changes between them, which met our mark. The first figure is 42% in RPBE, 52% in BEEF-vdW and 23% in r²SCAN+rVV10. For the face's state against the deepest, beside the enthalpy of segregation, in 15 cases (C, S, Si and H), rev-vdW-DF2 was off by a mean 0.29 eV (23% of their mean size), and by 56% in the changes between them, which missed our mark. The first figure is 25% in RPBE, 25% in BEEF-vdW and 30% in r²SCAN+rVV10. Those on a lattice site were off by 0.70 eV (50%) and 0.75 eV (79%), against measurements that we had marked beforehand as weak. For the barriers against measured ones, most of which are of diffusion in the bulk and were set beside the inner hop's, in 15 cases (C, H, N and O), rev-vdW-DF2 was off by a mean 0.24 eV (18% of their mean size), and by 34% in the changes between them, which missed our mark. The first figure is 17% in RPBE, 19% in BEEF-vdW and 19% in r²SCAN+rVV10."], "members": [{"member": "1.4 on each nm²", "note": "The shallow state has one of the film's atoms 1.3 Å off its site, so its energy includes that rearrangement.", "rev-vdW-DF2": 2.46, "RPBE": 2.71, "BEEF-vdW": 2.64, "r²SCAN+rVV10": 2.62}, {"member": "5.6 on each nm²", "note": "The top before the shallow state is mainly a motion of other atoms than the one that goes in, so its prefactors are rough. The top before the deep state is mainly a motion of other atoms than the one that goes in, so its prefactors are rough.", "rev-vdW-DF2": 2.03, "RPBE": 2.15, "BEEF-vdW": 2.11, "r²SCAN+rVV10": 2.11}], "agreement": {"margin": 0.05, "all methods": {"on_each_member's_sign": {"agree": 2, "disagree": 0}, "on_each_pair's_order": {"agree": 1, "disagree": 0}}, "RPBE against rev-vdW-DF2": {"on_each_member's_sign": {"agree": 2, "disagree": 0}, "on_each_pair's_order": {"agree": 1, "disagree": 0}, "mean_difference": 0.185, "mean_absolute_difference_as_percent_of_the_mean_size": 8.2, "mean_absolute_difference_in_changes_between_members_as_percent_of_their_mean_size": 30.2}, "BEEF-vdW against rev-vdW-DF2": {"on_each_member's_sign": {"agree": 2, "disagree": 0}, "on_each_pair's_order": {"agree": 1, "disagree": 0}, "mean_difference": 0.13, "mean_absolute_difference_as_percent_of_the_mean_size": 5.8, "mean_absolute_difference_in_changes_between_members_as_percent_of_their_mean_size": 23.3}, "r²SCAN+rVV10 against rev-vdW-DF2": {"on_each_member's_sign": {"agree": 2, "disagree": 0}, "on_each_pair's_order": {"agree": 1, "disagree": 0}, "mean_difference": 0.12, "mean_absolute_difference_as_percent_of_the_mean_size": 5.3, "mean_absolute_difference_in_changes_between_members_as_percent_of_their_mean_size": 18.6}}}]}